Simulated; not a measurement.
{"formula": "Cs3ZnH5", "space_group": "I4/mcm", "property": "point defect", "of": {"defect": "interstitial H"}, "method": {"name": "HSE06 supercell at one k-point, with the atoms held where r²SCAN left them after a search in PBEsol, and corrected for its size", "program": "VASP 6.6.1, with our DFT code for the band gap and the permittivities, and pydefect 0.10.1 for the correction", "known_error": "Hydrogen's levels were 0.09 eV from measured ones on average in eight semiconductors, though in wide gaps it came out deep where a shallow state is also seen."}, "notes": ["Charges from +1 to −1 were calculated, in a supercell of 72 atoms whose images lie 11.7 Å apart. There, at one mean-value k-point, away from Γ, VASP relaxed 13 defect structures with PBEsol, and then, with r²SCAN, the best at each charge that the defect held. A relaxation stops, often at its first step in the second functional, once it is predicted to gain under 4 meV more in the first or 8 meV in the second, and that gain is counted. One that runs out of steps may have up to 50 meV left. The size correction (after Kumagai and Oba) uses a static permittivity of 8.0 to 8.6 by axis.", "Only its likeliest places were calculated, so a lower one may have been missed. Only the nearest neighbours are listed, so longer bonds may be left out.", "The remaining notes are on the crystal's structure and ground state.", "The gap in r²SCAN is typically 20 to 30% too narrow, by our tests."], "caution": "Some of these results are doubtful; see the notes after them.", "structure": {"cell": {"a": 8.246, "c": 12.206}, "sites": [["Cs", "4a", 0, 0, 0.25], ["Cs", "8h", 0.1781, 0.6781, 0], ["Zn", "4b", 0, 0.5, 0.25], ["H", "4c", 0, 0, 0], ["H", "16l", 0.1149, 0.6149, 0.3297]], "relaxed_in": "r²SCAN", "starting_structure": "a calculated one from the Materials Project"}, "values": {"host_band_gap_eV": 3.71, "stable_charges": [1, -1], "transition_levels": [{"charges": "+1/-1", "above_valence_band_eV": 2.4, "below_conduction_band_eV": 1.31}]}, "ground_state": {"method": "r²SCAN", "program": "our DFT code", "energy_above_hull_meV_per_atom": 0, "magnetic_order": "none"}, "notes_on_the_results": {"notes": ["VASP then ran HSE06 on three of the defect's structures and on the perfect cell, with the atoms held. Those are the states that were stable in r²SCAN or might become so, and the hybrid hasn't tested any other charge. The valence-band top is the perfect cell's highest level, moved by r²SCAN's step from its k-point to the true top, and the gap of 3.7 eV is HSE06's by our DFT code.", "As the Fermi level rises through the gap, the defect's charge goes from +1 to −1. (+1/−1) lies 2.40 eV above the valence-band top and 1.31 eV below the conduction-band bottom. It takes more than one electron at once (negative U), and there the charge 0 lies 0.34 eV higher.", "Counting from the valence-band top, the study from r²SCAN's energies, in the same gap, has (+1/−1) at 2.35 eV.", "At a charge of −1, it has 1 Zn at 1.65 Å, and one Zn atom has moved 0.8 Å towards it. At a charge of +1, it has 1 H at 0.77 Å.", "HSE06 often makes so wide a gap too narrow, by a few tenths of an eV or, in the widest, by over 2 eV, so levels may lie further from one edge or both than is given, and one just inside the true gap may be missed."]}, "run_times": {"this_property": ["Our DFT code, r²SCAN single point (18 atoms, 3×3×3 k-mesh): 7 s on 4 vCPUs (AMD EPYC).", "Our DFT code, HSE06 single point (18 atoms, 16 k-points): 36 s on 16 vCPUs (AMD EPYC).", "Our DFT code, r²SCAN single point with band energies (18 atoms, 75 k-points, bands at 4 k-points): 10 s on 4 vCPUs (AMD EPYC).", "Our DFT code, r²SCAN DFPT Γ-point phonons, permittivity and Born charges with their ground state (18 atoms, 3×3×3 k-mesh, further k-points of its own for the field's response): 28 s on 16 vCPUs (AMD EPYC).", "pydefect, finite-size charge corrections, 15 runs: 2 to 3 s each on 4 vCPUs (AMD EPYC), summing to 31 s.", "Its runs, timed or not, include those on the perfect crystal, and the semilocal search for the defect's structures."]}}